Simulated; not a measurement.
{"material": "amorphous Sn₆₇Zn₂₆W₇ oxide", "nominal_atomic_percent": {"O": 64.41, "Sn": 23.84, "W": 2.49, "Zn": 9.25}, "how_its_cells_were_made": "The learned potential PET-MAD-S 1.6 cooled 6 melts of about 100 atoms (starting temperature 3200 to 3800 K) at 69 to 83 K/ps, with its pressure corrected to DFT's, to 45% of their starting temperature, and then to 300 K in a few ps. VASP, in r²SCAN+rVV10 without spin, then relaxed each glass's atoms and volume at 0 K. Springs kept the hot anions from pairing. So fast a quench leaves more disorder than a real glass has, and the composition may really crystallise or unmix.", "cell": "Number 3 of 6. One cell's values scatter about the glass's.", "atoms_in_the_cell": {"O": 66, "Sn": 24, "W": 3, "Zn": 9}, "structure": {"method": "A learned potential's quench, last relaxed in r²SCAN+rVV10 by our DFT code.", "cubic_cell_side_angstrom": 10.872, "positions_angstrom": {"O": [[3.54, 0.17, 3.97], [10.29, 3.23, 4.92], [7.27, 8.45, 7.78], [1.6, 4.01, 10.66], [7.53, 0.95, 7.66], [1.02, 3.99, 7.74], [7.43, 9.65, 5.62], [2.28, 6.74, 4.72], [6.67, 3.38, 6.59], [1.74, 9.29, 5.51], [5.42, 5.8, 6.34], [0.19, 8.02, 10.67], [4.18, 0.06, 6.93], [4.36, 9.01, 1.6], [0.19, 5.32, 3.2], [7.66, 1.61, 2.73], [4.97, 0.98, 1.4], [10.24, 10.62, 6.14], [3.09, 4.55, 2.54], [6.6, 3.66, 9.18], [4.24, 3.35, 0.3], [4.46, 8.37, 6.87], [6.66, 3.7, 1.17], [3.53, 4.36, 8.28], [10.65, 5.34, 9.62], [2.53, 1.72, 8.75], [6.61, 9.97, 2.66], [10.12, 2.68, 1.79], [8.19, 4.72, 3.74], [0.49, 1.58, 10.73], [8.56, 1.33, 5.14], [9.69, 7.26, 1.8], [5.22, 6.46, 1.14], [2.04, 4.12, 5.05], [8.97, 2.53, 9.85], [7.73, 7.66, 3.16], [2.16, 1.66, 1.92], [5.3, 6.58, 8.99], [9.72, 10.49, 1.09], [7.18, 0.8, 10.8], [2.12, 6.91, 2.08], [0.17, 0.88, 3.85], [5.21, 9.52, 9.77], [5.97, 0.81, 4.99], [9.01, 10.13, 3.64], [3.0, 0.19, 10.81], [10.33, 6.14, 5.62], [1.39, 9.95, 2.12], [1.77, 6.73, 7.52], [7.14, 8.58, 0.52], [5.11, 1.41, 8.95], [1.5, 1.57, 6.08], [5.5, 3.42, 3.69], [9.51, 10.12, 9.0], [5.08, 8.49, 4.44], [5.56, 5.93, 3.56], [2.77, 6.78, 9.93], [4.24, 2.62, 6.13], [10.78, 8.04, 3.91], [2.23, 9.41, 8.55], [8.88, 4.7, 7.47], [8.2, 6.77, 9.47], [9.96, 2.09, 7.28], [7.73, 6.57, 5.58], [9.18, 4.78, 0.82], [10.13, 8.21, 7.27]], "Sn": [[0.65, 8.13, 1.83], [2.55, 2.93, 7.09], [1.76, 5.36, 9.04], [10.49, 3.49, 10.71], [5.01, 4.59, 2.03], [6.26, 7.93, 6.03], [0.82, 7.57, 6.01], [3.68, 9.64, 5.45], [5.71, 1.43, 6.92], [0.21, 0.88, 1.84], [8.69, 9.95, 7.21], [5.91, 2.34, 10.64], [8.26, 2.92, 8.0], [5.99, 10.26, 0.73], [6.56, 7.94, 9.58], [6.48, 4.77, 4.96], [5.81, 7.79, 2.67], [8.36, 3.45, 2.22], [3.6, 10.78, 8.9], [9.61, 6.56, 10.78], [3.28, 10.79, 1.98], [9.26, 6.54, 3.91], [2.5, 2.21, 10.78], [5.43, 4.85, 8.07]], "W": [[10.61, 1.62, 5.62], [7.59, 0.32, 4.04], [1.91, 5.3, 3.73]], "Zn": [[10.53, 4.42, 6.46], [3.32, 7.74, 8.32], [0.35, 9.15, 9.0], [4.45, 1.91, 4.24], [8.58, 9.12, 1.98], [0.03, 9.9, 4.44], [9.11, 0.55, 10.32], [8.9, 6.63, 7.45], [3.47, 7.17, 0.73]]}}, "density": {"method": "The volume that VASP's r²SCAN+rVV10 gave after the learned potential's quench.", "known_error": "It was 4% from the measured density (root mean square) in 45 oxide glasses and dense films.", "g_per_cm3": 6.52}, "thermal_conductivity": {"method": "Calculated by the harmonic theory of Allen and Feldman, in r²SCAN+rVV10 without spin, by our plane-wave PAW DFT code. That relaxed the cell's atoms again at its volume, to 0.003 eV/Å, and found its force constants by perturbation theory, at 500 eV and Γ. They were interpolated to 4×4×4 wavevectors, with the long-ranged forces of the Born charges. A mode's diffusivity sums its couplings to the others by the heat flux, and we gave that sum's delta function a Gaussian's standard deviation of 1 meV, which is four spacings of the lower half of the modes. The modes have Bose–Einstein statistics, and the structure is frozen at every temperature. Anharmonicity, the long free paths of sound waves, any electrons' heat and a film's interfaces are left out.", "known_error": "It usually reads low, and it failed its check on films. For about 55 bulk oxide glasses at room temperature, it gave a median 0.8 of the measured value, and 0.65 to 1.1 for eight in ten. About a quarter of those were measured as diffusivities, which we multiplied by our own heat capacities. For 19 oxide and nitride films the median was 0.8 too, but that range was 0.5 to 1.6, and it predicted the changes between one laboratory's films no better than assuming none. In–Zn and In–Ga–Zn oxides read 0.45 to 0.75, and no oxide of Hf or Zr could be checked. Other temperatures are nearly unchecked, and the cold values can be much lower still, as Si₃N₄'s was at 100 K.", "at_300_k_w_per_m_k": 0.784, "along_x_y_and_z_at_300_k_w_per_m_k": [0.782, 0.797, 0.774], "by_temperature_w_per_m_k": {"100 K": 0.434, "150 K": 0.574, "200 K": 0.67, "250 K": 0.737, "300 K": 0.784, "400 K": 0.843, "500 K": 0.876, "600 K": 0.895}}, "dielectric_response": {"method": "Perturbation theory in r²SCAN+rVV10 by our DFT code, on a shifted 2×2×2 mesh, with the ions' part from the harmonic modes at Γ. One soft mode can dominate that part in a cell.", "known_error": "These weren't themselves checked against measurements. In 356 oxide cells both constants were a median 2% above those of a method in VASP, whose static constant erred by about 25% against measured oxides. That one was 1.6 to 1.8 times too high for five of nine films with much La or Zr, and only 0.4 to 0.6 of the four highest measured constants, those of Nb₂O₅, SrTa₂O₆, LaLuO₃ and a bismuth borate.", "electronic_dielectric_constant": 4.35, "static_dielectric_constant": 15.0, "mean_born_charges_e": {"O": -2.1, "Sn": 4.18, "W": 5.89, "Zn": 2.26}}, "run_times": ["r²SCAN+rVV10 relaxation, perturbation theory with a field and Allen–Feldman sums in our DFT code (102 atoms): 711 s on 16 vCPUs (AMD EPYC)."]}